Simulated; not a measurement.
{"formula": "Rb3AuGe4", "space_group": "Pmmn", "property": "point defect", "of": {"defect": "As on Ge's site", "site": ["Ge", "4f", 0.5543, 0.25, 0.5576]}, "method": {"name": "HSE06 supercell at one k-point, with the atoms held where r²SCAN left them after a search in PBEsol, and corrected for its size", "program": "VASP 6.6.1, with our DFT code for the band gap and the permittivities, and pydefect 0.10.1 for the correction"}, "notes": ["Charges from +1 to −1 were calculated, in a supercell of 64 atoms whose images lie 13.9 Å apart. There, at one mean-value k-point, away from Γ, VASP relaxed eleven defect structures with PBEsol, and then, with r²SCAN, the best at each charge that the defect held. A relaxation stops, often at its first step in the second functional, once it is predicted to gain under 4 meV more in the first or 8 meV in the second, and that gain is counted. One that runs out of steps may have up to 50 meV left. The size correction (after Kumagai and Oba) uses a static permittivity of 9.1 to 16.0 by axis. Of two sites it is on the one that is lowest at a charge of +1, by 0.04 eV in PBEsol. Its other charges were started only there, and on another site its levels may differ.", "Only the nearest neighbours are listed, so longer bonds may be left out.", "A shallow level's depth isn't the hybrid's own, since the model takes its mass and permittivity from the study in r²SCAN.", "The remaining notes are on the crystal's structure and ground state.", "In an intermetallic compound, boride, carbide or silicide of a transition metal, the gap in r²SCAN can be too wide as well as too narrow."], "caution": "Some of these results are doubtful; see the notes after them.", "values": {"host_band_gap_eV": 1.32, "stable_charges": [1, 0], "further_charges_may_be_stable": true, "transition_levels": [{"charges": "+1/0", "above_valence_band_eV": 1.25, "below_conduction_band_eV": 0.06, "kind": "shallow donor"}]}, "structure": {"origin_choice": 2, "cell": {"a": 6.943, "b": 12.505, "c": 6.136}, "sites": [["Rb", "2a", 0.25, 0.25, 0.0705], ["Rb", "4e", 0.25, 0.0149, 0.6661], ["Au", "2b", 0.25, 0.75, 0.8096], ["Ge", "4e", 0.25, 0.6404, 0.1724], ["Ge", "4f", 0.5543, 0.25, 0.5576]], "relaxed_in": "r²SCAN", "starting_structure": "a measured one from the Crystallography Open Database"}, "ground_state": {"method": "r²SCAN", "program": "our DFT code", "energy_above_hull_meV_per_atom": 0, "magnetic_order": "none"}, "notes_on_the_results": {"notes": ["VASP then ran HSE06 on three of the defect's structures and on the perfect cell, with the atoms held. Those are the states that were stable in r²SCAN or might become so, and the hybrid hasn't tested any other charge. The valence-band top is the perfect cell's highest level, moved by r²SCAN's step from its k-point to the true top, and the gap of 1.3 eV is HSE06's by our DFT code. These values leave out spin–orbit coupling, which narrows the ground state's gap by 0.09 eV.", "As the Fermi level rises through the gap, the defect's charge goes from +1 to 0. (+1/0) is shallow: no deeper state of its electron was found, and a hydrogen-like model with a calculated band mass of 0.59 free-electron masses binds it by roughly 0.062 eV. No negative state was found to be stable in the gap (but no starting structure put a second electron into the first one's distortion).", "Counting from the valence-band top, the study from r²SCAN's energies, in the same gap, has (+1/0) at 1.08 eV. That study's energy at a charge of 0 isn't plain r²SCAN's, whose self-interaction tends to spread a carrier. The trapped electron's energy is taken from its orbital, as calculated in the same structure without that carrier. Not all of that study's levels are settled.", "At a charge of +1, it has 3 Ge at 2.52 to 2.67 Å and 1 Au at 2.67 Å, where Ge had 3 Ge at 2.54 to 2.72 Å and 1 Au at 2.63 Å.", "At a charge of −1 the extra electrons spread widely from each of the search's usual starting structures that settled in PBEsol, whose conduction band lies too low. So four distorted starting structures were relaxed again at a k-point where that band lies 0.08 eV higher. The lowest structure that kept those electrons localised wasn't the best at that charge back at the usual k-point. A DX centre isn't ruled out.", "These further numbers aren't settled. Another state at a charge of 0 isn't counted, since a carrier has a wide orbital, which in so small a cell gains too much by exchange with itself. If it is counted, then by HSE06's own states, at +1 and 0, (+1/0) lies 0.00 eV below the conduction-band bottom. The energy of so spread an electron depends on the cell. At its one k-point, the perfect crystal's lowest empty level lies 0.32 eV above the conduction-band bottom, and the electron gains up to 0.06 eV by exchange with itself."], "on_the_method": {"known_error": "Twenty donors' levels were 0.13 eV from measured ones on average, but the eight deeper than 0.1 eV were 0.3 off and the worst 1.2."}}, "run_times": {"this_property": ["Our DFT code, r²SCAN single point (16 atoms, 18 k-points): 15 s on 4 vCPUs (AMD EPYC).", "Our DFT code, HSE06 single point with band energies (16 atoms, 32 k-points, bands at 5 k-points): 3.3 min on 32 vCPUs (AMD EPYC).", "Our DFT code, r²SCAN single point with band energies (16 atoms, 75 k-points, bands at 4 k-points): 29 s on 4 vCPUs (AMD EPYC).", "Our DFT code, r²SCAN DFPT Γ-point phonons, permittivity and Born charges with their ground state (16 atoms, 48 k-points, 168-point k-mesh for the density and further k-points of its own for the field's response): 4.0 min on 16 vCPUs (AMD EPYC).", "pydefect, finite-size charge corrections, 22 runs: 2 to 4 s each on 4 vCPUs, summing to 52 s.", "Its runs, timed or not, include those on the perfect crystal, and the semilocal search for the defect's structures."]}}